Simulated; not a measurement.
{"formula": "Sc2Al", "space_group": "P6_3/mmc", "property": "relaxed structure and ground state", "method": {"name": "AM05", "program": "VASP 6.6.1", "in_general": "The crystal is relaxed with density functional theory in VASP, a plane-wave PAW code, using AM05, a GGA functional, with spin. DFT starts from a learned potential's guess (PET-MAD or PET-OMat) where that lies near the starting structure, and from the starting structure too where the guess goes far. A few collinear magnetic orders are tried wherever a moment survives, and the relaxation keeps the starting symmetry unless such an order lowers it. All this is at 0 K, for perfectly ordered crystals, without zero-point energy, spin–orbit coupling, a Hubbard U or long-range dispersion forces. VASP gives the energies, forces and stresses, and our own optimiser moves the atoms and the cell, with the stress corrected for the finite cutoff."}, "values": {"volume_Å3_per_atom": 20.74, "density_g_per_cm3": 3.12, "formation_energy_eV_per_atom": -0.344, "band_gap_eV": 0.0, "magnetic_order": "none"}, "structure": {"cell": {"a": 4.857, "c": 6.09}, "sites": [["Sc", "2a", 0, 0, 0], ["Sc", "2c", "1/3", "2/3", 0.25], ["Al", "2d", "1/3", "2/3", 0.75]], "relaxed_in": "AM05", "starting_structure": "a calculated one from the Materials Project", "before_relaxation": {"space_group": "P6_3/mmc", "cell": {"a": 4.893, "c": 6.161}, "sites": [["Sc", "2a", 0, 0, 0], ["Sc", "2c", "1/3", "2/3", 0.25], ["Al", "2d", "1/3", "2/3", 0.75]]}}, "notes_on_the_results": {"notes": ["Relaxed Sc₂Al: space group P6_3/mmc, 6 atoms in the primitive cell, 20.74 Å³ per atom, 3.12 g/cm³", "Neighbours: Sc1 has 8 Sc (2 at 3.04 and 6 at 3.19 Å) and 6 Al at 3.19 Å. Sc2 has 5 Al (3 at 2.80 and 2 at 3.04 Å) and 6 Sc at 3.19 Å. Al has 11 Sc (3 at 2.80, 2 at 3.04 and 6 at 3.19 Å).", "Formation energy: −0.344 eV per atom, from hcp Sc (space group P6_3/mmc) and fcc Al (space group Fm-3m).", "Magnetism: no moments. No lower state came from starting with parallel or opposed spins.", "Band gap (AM05): none, so it is a metal. The density of states at the Fermi level, averaged over about 0.1 eV, is 1.38 per eV per atom."]}, "run_times": {"this_calculation": ["VASP, AM05 single point, 10 runs: from 23 s (6 atoms, 288 k-points, light settings) to 3.3 min (6 atoms, 48 k-points, spin-polarised, light settings) on 16 vCPUs, summing to 13 min.", "The learned potential PET-OMat, finite-difference Hessian to precondition DFT's relaxation (6 atoms): 10 s on 4 vCPUs (AMD EPYC).", "VASP, AM05 relaxation (6 atoms, 180 k-points, 4 steps): 2.5 min on 16 vCPUs (AMD EPYC).", "VASP, AM05 single point with band energies (6 atoms, 448 k-points, bands at 104 k-points): 68 s on 16 vCPUs (AMD EPYC).", "Together these used 4.5 vCPU-hours."]}}